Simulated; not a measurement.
{"formula": "MnCr2Ti3(PO4)6", "space_group": "P1", "property": "effective masses", "method": {"name": "r²SCAN+U without spin–orbit coupling or phonons, as the bare bands' conductivity masses, averaged over each edge's carriers at 300 K", "program": "The DFT code and BoltzTraP2 26.3.1"}, "notes": ["A carrier's mass is the harmonic mean over directions.", "The distance to the next band is the least at one k-point, among the states within 0.1 eV of the edge.", "The moments are held in their order, which a real crystal may have lost at 300 K. Another order, even of nearly the same energy, can halve or double a heavy mass.", "Values are capped at 50 mₑ. A heavier mass is only rough, and the interpolation's noise can make it far too light.", "These masses can depend strongly on the U, and with the same U two codes differed by a quarter in one of our tests. Real carriers in such a crystal may hop as small polarons, which are left out.", "The remaining notes are on the crystal's structure and ground state.", "In our tests on oxides, the gap in r²SCAN with a U missed measured ones by 0.5 eV on average, and was about as often too wide as too narrow.", "r²SCAN+U can choose the wrong magnetic order, or give one to a crystal that really has none.", "With a U, an order of the d orbitals can distort a crystal far more than it really does."], "caution": "Some of these results are doubtful; see the notes after them.", "values": {"electron_mass_mₑ": 42, "electron_masses_by_direction_mₑ": {"at 8° from [101]": 20, "at 16° from [011]": "over 50", "at 15° from [110]": "over 50"}, "electron_density_of_states_mass_mₑ": 13, "effective_density_of_conduction_states_at_300_K_per_cm3": 1.2e+21, "distance_to_the_next_conduction_band_of_its_spin_eV": 0.01, "hole_mass_mₑ": 13, "hole_masses_by_direction_mₑ": {"along [101]": 4.5, "along [110]": "over 50", "at 2° from [011]": "over 50"}, "hole_density_of_states_mass_mₑ": 9.5, "effective_density_of_valence_states_at_300_K_per_cm3": 7.3e+20, "distance_to_the_next_valence_band_of_its_spin_eV": 0.41}, "structure": {"cell": {"a": 8.457, "b": 8.459, "c": 8.614, "alpha": 91.71, "beta": 118.28, "gamma": 119.05}, "sites": [["Mn", "1a", 0, 0, 0], ["Cr", "1a", 0.2861, 0.3583, 0.6444], ["Cr", "1a", 0.2864, 0.8595, 0.1416], ["Ti", "1a", 0.5815, 0.7167, 0.2905], ["Ti", "1a", 0.5877, 0.2137, 0.7946], ["Ti", "1a", 0.9974, 0.5047, 0.4976], ["P", "1a", 0.0882, 0.4153, 0.1839], ["P", "1a", 0.0877, 0.9046, 0.404], ["P", "1a", 0.4965, 0.807, 0.8962], ["P", "1a", 0.5065, 0.3104, 0.1089], ["P", "1a", 0.7719, 0.5991, 0.677], ["P", "1a", 0.8084, 0.1095, 0.6049], ["O", "1a", 0.1021, 0.7544, 0.4939], ["O", "1a", 0.1192, 0.2598, 0.1625], ["O", "1a", 0.1199, 0.4581, 0.3751], ["O", "1a", 0.1233, 0.8949, 0.2483], ["O", "1a", 0.2615, 0.1037, 0.5615], ["O", "1a", 0.2618, 0.6099, 0.1905], ["O", "1a", 0.3004, 0.6118, 0.7335], ["O", "1a", 0.3478, 0.1213, 0.1111], ["O", "1a", 0.4671, 0.8107, 0.061], ["O", "1a", 0.4732, 0.2871, 0.9157], ["O", "1a", 0.4846, 0.4755, 0.148], ["O", "1a", 0.4941, 0.9767, 0.8334], ["O", "1a", 0.5943, 0.4419, 0.7009], ["O", "1a", 0.6241, 0.9436, 0.4158], ["O", "1a", 0.6538, 0.6587, 0.5159], ["O", "1a", 0.6887, 0.1725, 0.6543], ["O", "1a", 0.6985, 0.8201, 0.9504], ["O", "1a", 0.7381, 0.3733, 0.2589], ["O", "1a", 0.858, 0.5076, 0.6114], ["O", "1a", 0.8617, 0.8629, 0.3336], ["O", "1a", 0.865, 0.3657, 0.0187], ["O", "1a", 0.9399, 0.0612, 0.756], ["O", "1a", 0.9621, 0.7583, 0.8599], ["O", "1a", 0.9678, 0.2687, 0.5645]], "relaxed_in": "r²SCAN+U (U = 1.7 eV on Mn, 1 eV on Cr and 1.4 eV on Ti)", "starting_structure": "a calculated one from the Materials Project"}, "ground_state": {"method": "r²SCAN+U", "program": "dft", "energy_above_hull_meV_per_atom": 54, "magnetic_order": "antiferromagnetic", "kind_of_order_is_decided_in_this_method": false}, "notes_on_the_results": {"notes": ["Electrons: 19.7 mₑ at 8° from [101], 90 at 16° from [011] and 110 at 15° from [110], with a harmonic mean of 42.2. Their density-of-states mass, with all bands and valleys, is 13.1 mₑ. At the edge's own wavevector, the next band of its spin lies 0.05 eV higher. Among the states within 0.1 eV of the edge, that vertical distance falls to about 0.01 eV.", "Holes: 4.50 mₑ along [101], 290 along [110] and 55000 at 2° from [011], with a harmonic mean of 13.3. Their density-of-states mass, with all bands and valleys, is 9.45 mₑ. At the edge's own wavevector, the next band of its spin lies 0.51 eV lower. Among the states within 0.1 eV of the edge, that vertical distance falls to about 0.41 eV.", "The gap of these bands, 0.65 eV, is well under HSE06's, 1.83, but HSE06 can overstate the gaps of such compounds, so either may be the nearer.", "The magnetic cell is twice as large as the crystal's primitive cell. That folds the bands, so the next band can be the same one, brought from another wavevector.", "The remaining notes are on the crystal's structure and ground state.", "The crystal's relaxation began in space group R3 with 36 atoms in the primitive cell, and didn't keep that symmetry.", "The magnetic order is undecided, since the lowest states are too close to rank with confidence."], "on_the_method": {"known_error": "We have no test on magnets or on bands as narrow as its electrons' and holes', whose masses depend strongly on the functional and the U, and whose real carriers often hop as small polarons."}}, "run_times": {"this_property": ["r²SCAN+U single point with band energies, 6 runs (72 atoms, 72 k-points, spin-polarised): from 4.9 min (bands at 36 k-points) to 14 min (bands at 248 k-points) on 16 vCPUs (AMD EPYC), summing to 61 min.", "BoltzTraP2, band interpolation and Boltzmann transport (72 atoms, 28 bands, 252 irreducible k-points): 4 s on 4 vCPUs (AMD EPYC).", "Together these used 16 vCPU-hours."]}}